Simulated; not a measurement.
{"formula": "CrFeAl12", "space_group": "Amm2", "property": "magnetocrystalline anisotropy and orbital moments", "method": {"name": "r²SCAN with spin–orbit coupling, in the projected form, by second variation, summed by tetrahedra", "program": "dft", "known_error": "On 20 ferromagnetic metals in our tests, given their measured structures and orders, it had the measured easy direction for 16 and the anisotropy constant within a factor of two for 10, but another order can reverse its sign. r²SCAN has no unique form for spins that can tilt. On 60 random magnets with small cells, in the DFT code but with smearing, older PAW data and coarser k-meshes, the spin–orbit part in its multicollinear form, which we trust less, differed from the projected form's by a median of 21%, and had the other sign for 6. In the projected form, second variation came within 10% of self-consistent runs for 56 of the 58 of those that had both."}, "notes": ["In the calculated order, spins are opposed in all of the Cr–Fe pairs at 4.42 Å and in none of the Cr–Cr pairs at 4.94 Å. The real crystal's pattern can be another.", "The anisotropy is for 0 K, and includes the dipolar energy. We haven't tested the orbital moments against measurements.", "The remaining notes are on the crystal's structure and ground state.", "r²SCAN puts the magnetic metals Cr, Fe and Co too low in energy beside many of their compounds, so one that has been made can seem unstable, most of all where that element is among its competing phases.", "r²SCAN can give a metal moments that are too large, or that the real one lacks, and can choose the wrong order."], "caution": "Some of these results are doubtful; see the notes after them.", "structure": {"cell": {"a": 8.787, "b": 7.498, "c": 6.427}, "sites": [["Cr", "2a", 0, 0, 0], ["Fe", "2b", 0.5, 0, 0.0794], ["Al", "4c", 0.1509, 0, 0.6781], ["Al", "4c", 0.35, 0, 0.3921], ["Al", "4d", 0, 0.1849, 0.3261], ["Al", "4e", 0.5, 0.1827, 0.7495], ["Al", "8f", 0.2534, 0.1743, 0.0349]], "relaxed_in": "r²SCAN", "starting_structure": "a guess, made by putting other elements into another crystal's structure, and relaxing or resizing it with learned potentials"}, "values": {"anisotropy_constant_MJ_per_m3": 0.0016, "anisotropy_energy_meV_per_magnetic_atom": 0.0011, "easy_axis": "b", "hard_axis": "a", "direction_is_clear_of_the_k_point_error": false, "orbital_moments_μB": {"spins along b": {"Cr": 0.004, "Fe": 0.015}, "spins along c": {"Cr": 0.003, "Fe": 0.016}}}, "ground_state": {"method": "r²SCAN", "program": "dft", "energy_above_hull_meV_per_atom": 33, "magnetic_order": "ferrimagnetic"}, "notes_on_the_results": {"notes": ["Spin–orbit coupling is added to the collinear state by second variation. In r²SCAN the spin moments within atomic spheres are Cr 1.14, Fe −0.74 μB. The magnetic atoms are taken to be those of Cr and Fe.", "The easiest direction comes out as b. Spins along c cost 0.0011 meV per magnetic atom more, and along a, the hardest, 0.0070. The barrier between the first two is K = 0.0016 MJ/m³, to within about 0.0229 from the k-points and how they are summed. K is too near its error, so which direction is easier isn't settled.", "In meV per magnetic atom, the energy along c less that along b is made of +0.0002 from spin–orbit coupling in second variation with smearing, +0.0011 from removing the smearing and −0.0002 from the dipolar fields between the atoms (without a sample's shape). Half the change in each element's spin–orbit energy is Cr −0.0096, Fe +0.0115, Al −0.0017. That splits what two elements cause together equally between them, and would add up to the first part if second order were exact. The shares leave out what removing the smearing adds, so they are at best a rough guide to which element causes the anisotropy.", "Orbital moments are means over a site's atoms, projected on orthogonalised (Löwdin) atomic orbitals, in second variation, and positive where parallel to the atom's spin.", "The elements' parts nearly cancel, so second variation may be far off a self-consistent result.", "The dipolar part is summed over the spin density of the run without spin–orbit coupling. It leaves out each atom's field on itself, taking an atom to be all the points that lie nearest to it. With touching spheres as the atoms, it would be +0.0001 meV per magnetic atom, in place of −0.0002.", "In its projected form, r²SCAN sees the spin density only along the direction that is being tested, so a tilt of the spins away from that direction has no exchange field.", "The finest k-mesh has 1,728 points. The directions' energies are summed on it by tetrahedra, which have no smearing but converge more slowly with the k-mesh. The density, the spin and orbital moments and the elements' shares have a Gaussian smearing of 0.1 eV. The PAW data and the cutoff, of 561 eV, are the defaults of the DFT code."]}, "run_times": {"this_property": ["r²SCAN single point (14 atoms, 216 k-points, spin-polarised): 69 s on 4 vCPUs (Intel Xeon).", "NumPy and SciPy, dipolar sum over the spin density: 12 s on 4 vCPUs (Intel Xeon).", "r²SCAN single point with force-theorem magnetic anisotropy, continued from the converged state (14 atoms, 216 k-points, 1,728-point k-mesh for the non-self-consistent bands, spin-polarised): 5.5 min on 4 vCPUs (Intel Xeon).", "Together these used 27 vCPU-minutes."]}}